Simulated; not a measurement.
{"material": "amorphous Hf₀.₇Sn₀.₃O₁.₇₁N₀.₁₉ on 4H-SiC", "family": "amorphous insulators on GaN and silicon carbide", "design": {"channel": "4H-SiC", "host": "Hf", "guest": "Sn", "share": 0.3, "nitrogen": 0.1}, "what": "one periodic stack of amorphous Hf₀.₇Sn₀.₃O₁.₇₁N₀.₁₉ and 4H-SiC(0001), with two interfaces", "formula": "Hf23Sn10C120H24N8O66Si120", "method": "Quenched from the melt with the learned potential PET-MAD, and partly relaxed in r²SCAN with the channel's inner planes held. The barriers use this stack's line-up, HSE06 edges for the channel, and dielectric-dependent PBE0 edges for the vibrating glass. The channel is two mirrored halves, whose backs are capped with hydrogen and face each other across a gap.", "check_against_measurements": {"summary": "Barriers for holes were compared with 18 photoemission values from three groups, mostly of simple oxides on GaN. A change of insulator within one group's values was 0.63 eV off, against 1.03 eV for predicting no change, but among the metal oxides alone it was hardly better than predicting no change. Barriers for electrons failed the same check (1.6 eV off, no better than no change), and oxynitrides, the interface's own dipole and the other properties are unchecked.", "properties": {"barrier for holes": {"bar": "missed, with an error in a change of 0.63 eV, where 0.5 was allowed and predicting no change gives 1.03", "least_change_taken_as_resolved": "0.65 eV"}}, "failed": {"barrier for electrons": "an error in a change of 1.63 eV, against a bar of 0.50 and 1.60 for predicting no change"}}, "known_limit": "Against 12 measured cases on GaN and SiC, ten of this method's conduction edges were within about 0.8 eV, as often high as low. MgO's was about 3 eV too low, and that of an oxide of Al and Ti 1.5 eV too high. So a change in the barrier for electrons between insulators was no better than predicting none.", "caveats": ["By our own rule, a cell is partly crystallised if its cations' strongest Bragg peak is over half a perfect crystal's. Glassy ones have 0.15 to 0.4 of it, and some lie between.", "The hybrid's gaps of these glasses can miss those of real films by about 2 eV either way. Silica's is 9.9 eV against a measured 8.9 (Afanas'ev and Stesmans, 2000), and MgO's barriers on GaN are 2.3 eV for holes and 0.1 for electrons, against a measured 1.2 and 2.8 (Supardan and colleagues, 2019)."], "against_photoemission": "This very pair wasn't compared. In the check's HfO₂ on 4H-SiC, the insulator's conduction edge over the channel's valence edge is 0.23 eV above one group's measured value, and the barrier for holes is 0.57 eV above one group's measured value. Nitrogen moves the valence edge, and this design may miss by another amount.", "quench_ps": 13.8, "partly_crystallised": false, "strongest_bragg_peak_of_the_cations": 0.251, "barriers_ev": {"electrons": -0.833, "holes": 2.085}, "r2scan_gap_at_one_k_point_ev": 1.817, "largest_force_left_ev_angstrom": 0.055, "structure_from_learned_potential": {"lattice_angstrom": [[9.228, 5.328, 0.0], [-9.228, 5.328, 0.0], [0.0, 0.0, 43.738]], "sites_fractional": [["Si", 0.9978, 0.4999, 0.6288], ["Si", 0.1666, 0.8317, 0.628], ["Si", 0.9987, 0.9981, 0.6263], ["Si", 0.1641, 0.3312, 0.626], ["Si", 0.3355, 0.6691, 0.6261], ["Si", 0.3307, 0.164, 0.6278], ["Si", 0.497, 0.4998, 0.6268], ["Si", 0.6646, 0.8332, 0.6272], ["Si", 0.4992, 0.0016, 0.6262], ["Si", 0.6654, 0.3326, 0.6273], ["Si", 0.8301, 0.6661, 0.6278], ["Si", 0.832, 0.1667, 0.6259], ["C", 0.1652, 0.6655, 0.6129], ["C", 0.3311, 0.9987, 0.6126], ["C", 0.1657, 0.1654, 0.6121], ["C", 0.3303, 0.4988, 0.6122], ["C", 0.5011, 0.8354, 0.6119], ["C", 0.4976, 0.3316, 0.6132], ["C", 0.6648, 0.6672, 0.6124], ["C", 0.8316, 0.9992, 0.6125], ["C", 0.6664, 0.1671, 0.612], ["C", 0.8323, 0.5004, 0.6131], ["C", 0.9997, 0.8316, 0.6133], ["C", 0.9986, 0.3337, 0.6125], ["Si", 0.166, 0.6664, 0.5696], ["Si", 0.3327, 0.9997, 0.5693], ["Si", 0.1668, 0.1664, 0.5691], ["Si", 0.3326, 0.4997, 0.5691], ["Si", 0.5005, 0.8337, 0.569], ["Si", 0.4996, 0.3329, 0.5696], ["Si", 0.6664, 0.6668, 0.5693], ["Si", 0.8327, 0.9997, 0.5692], ["Si", 0.6667, 0.1669, 0.569], ["Si", 0.8332, 0.5003, 0.5697], ["Si", 0.0001, 0.8327, 0.5696], ["Si", 0.9998, 0.3338, 0.5692], ["C", 0.1667, 0.5, 0.5547], ["C", 0.3333, 0.8333, 0.5547], ["C", 0.1667, 1.0, 0.5547], ["C", 0.3333, 0.3333, 0.5547], ["C", 0.5, 0.6667, 0.5547], ["C", 0.5, 0.1667, 0.5547], ["C", 0.6667, 0.5, 0.5547], ["C", 0.8333, 0.8333, 0.5547], ["C", 0.6667, 1.0, 0.5547], ["C", 0.8333, 0.3333, 0.5547], ["C", 0.0, 0.6667, 0.5547], ["C", 0.0, 0.1667, 0.5547], ["Si", 0.1667, 0.5, 0.5114], ["Si", 0.3333, 0.8333, 0.5114], ["Si", 0.1667, 1.0, 0.5114], ["Si", 0.3333, 0.3333, 0.5114], ["Si", 0.5, 0.6667, 0.5114], ["Si", 0.5, 0.1667, 0.5114], ["Si", 0.6667, 0.5, 0.5114], ["Si", 0.8333, 0.8333, 0.5114], ["Si", 0.6667, 1.0, 0.5114], ["Si", 0.8333, 0.3333, 0.5114], ["Si", 0.0, 0.6667, 0.5114], ["Si", 0.0, 0.1667, 0.5114], ["C", 0.1667, 0.6667, 0.497], ["C", 0.3333, 0.0, 0.497], ["C", 0.1667, 0.1667, 0.497], ["C", 0.3333, 0.5, 0.497], ["C", 0.5, 0.8333, 0.497], ["C", 0.5, 0.3333, 0.497], ["C", 0.6667, 0.6667, 0.497], ["C", 0.8333, 0.0, 0.497], ["C", 0.6667, 0.1667, 0.497], ["C", 0.8333, 0.5, 0.497], ["C", 0.0, 0.8333, 0.497], ["C", 0.0, 0.3333, 0.497], ["Si", 0.1667, 0.6667, 0.4538], ["Si", 0.3333, 0.0, 0.4538], ["Si", 0.1667, 0.1667, 0.4538], ["Si", 0.3333, 0.5, 0.4538], ["Si", 0.5, 0.8333, 0.4538], ["Si", 0.5, 0.3333, 0.4538], ["Si", 0.6667, 0.6667, 0.4538], ["Si", 0.8333, 0.0, 0.4538], ["Si", 0.6667, 0.1667, 0.4538], ["Si", 0.8333, 0.5, 0.4538], ["Si", 0.0, 0.8333, 0.4538], ["Si", 0.0, 0.3333, 0.4538], ["C", 1.0, 0.5, 0.4396], ["C", 0.1667, 0.8333, 0.4396], ["C", 0.0, 0.0, 0.4396], ["C", 0.1667, 0.3333, 0.4396], ["C", 0.3333, 0.6667, 0.4396], ["C", 0.3333, 0.1667, 0.4396], ["C", 0.5, 0.5, 0.4396], ["C", 0.6667, 0.8333, 0.4396], ["C", 0.5, 1.0, 0.4396], ["C", 0.6667, 0.3333, 0.4396], ["C", 0.8333, 0.6667, 0.4396], ["C", 0.8333, 0.1667, 0.4396], ["Si", 1.0, 0.5, 0.3963], ["Si", 0.1667, 0.8333, 0.3963], ["Si", 0.0, 0.0, 0.3963], ["Si", 0.1667, 0.3333, 0.3963], ["Si", 0.3333, 0.6667, 0.3963], ["Si", 0.3333, 0.1667, 0.3963], ["Si", 0.5, 0.5, 0.3963], ["Si", 0.6667, 0.8333, 0.3963], ["Si", 0.5, 1.0, 0.3963], ["Si", 0.6667, 0.3333, 0.3963], ["Si", 0.8333, 0.6667, 0.3963], ["Si", 0.8333, 0.1667, 0.3963], ["C", 0.1667, 0.6667, 0.3819], ["C", 0.3333, 0.0, 0.3819], ["C", 0.1667, 0.1667, 0.3819], ["C", 0.3333, 0.5, 0.3819], ["C", 0.5, 0.8333, 0.3819], ["C", 0.5, 0.3333, 0.3819], ["C", 0.6667, 0.6667, 0.3819], ["C", 0.8333, 0.0, 0.3819], ["C", 0.6667, 0.1667, 0.3819], ["C", 0.8333, 0.5, 0.3819], ["C", 0.0, 0.8333, 0.3819], ["C", 0.0, 0.3333, 0.3819], ["H", 0.1667, 0.6667, 0.3574], ["H", 0.3333, 0.0, 0.3574], ["H", 0.1667, 0.1667, 0.3574], ["H", 0.3333, 0.5, 0.3574], ["H", 0.5, 0.8333, 0.3574], ["H", 0.5, 0.3333, 0.3574], ["H", 0.6667, 0.6667, 0.3574], ["H", 0.8333, 0.0, 0.3574], ["H", 0.6667, 0.1667, 0.3574], ["H", 0.8333, 0.5, 0.3574], ["H", 0.0, 0.8333, 0.3574], ["H", 0.0, 0.3333, 0.3574], ["Si", 0.9997, 0.5039, 0.0011], ["Si", 0.1678, 0.837, 0.9986], ["Si", 0.0025, 0.004, 0.9994], ["Si", 0.1635, 0.3351, 0.9984], ["Si", 0.3345, 0.6698, 0.9994], ["Si", 0.3343, 0.1706, 0.9996], ["Si", 0.4998, 0.5032, 0.999], ["Si", 0.6699, 0.8379, 0.9993], ["Si", 0.5039, 0.0019, 0.9991], ["Si", 0.6666, 0.3383, 0.9991], ["Si", 0.8337, 0.6694, 0.0001], ["Si", 0.8335, 0.1658, 0.0026], ["C", 0.1669, 0.6697, 0.014], ["C", 0.3356, 0.0022, 0.0133], ["C", 0.1672, 0.1709, 0.0141], ["C", 0.3318, 0.501, 0.0131], ["C", 0.502, 0.8354, 0.0142], ["C", 0.5002, 0.3366, 0.0141], ["C", 0.6675, 0.6696, 0.0137], ["C", 0.8357, 0.0009, 0.0152], ["C", 0.6668, 0.1698, 0.0139], ["C", 0.8339, 0.5033, 0.0146], ["C", 0.0008, 0.8356, 0.0137], ["C", 0.9994, 0.3364, 0.0145], ["Si", 0.1668, 0.6675, 0.0573], ["Si", 0.3338, 0.0002, 0.0569], ["Si", 0.1669, 0.1678, 0.0571], ["Si", 0.3331, 0.4999, 0.0568], ["Si", 0.5004, 0.8337, 0.0572], ["Si", 0.4999, 0.3339, 0.0572], ["Si", 0.6669, 0.6673, 0.0572], ["Si", 0.8339, 0.9996, 0.0578], ["Si", 0.6659, 0.167, 0.0574], ["Si", 0.8333, 0.5005, 0.0576], ["Si", 0.0004, 0.8337, 0.0572], ["Si", 0.0003, 0.3342, 0.0577], ["C", 0.1667, 0.5, 0.0718], ["C", 0.3333, 0.8333, 0.0718], ["C", 0.1667, 1.0, 0.0718], ["C", 0.3333, 0.3333, 0.0718], ["C", 0.5, 0.6667, 0.0718], ["C", 0.5, 0.1667, 0.0718], ["C", 0.6667, 0.5, 0.0718], ["C", 0.8333, 0.8333, 0.0718], ["C", 0.6667, 1.0, 0.0718], ["C", 0.8333, 0.3333, 0.0718], ["C", 0.0, 0.6667, 0.0718], ["C", 0.0, 0.1667, 0.0718], ["Si", 0.1667, 0.5, 0.1151], ["Si", 0.3333, 0.8333, 0.1151], ["Si", 0.1667, 1.0, 0.1151], ["Si", 0.3333, 0.3333, 0.1151], ["Si", 0.5, 0.6667, 0.1151], ["Si", 0.5, 0.1667, 0.1151], ["Si", 0.6667, 0.5, 0.1151], ["Si", 0.8333, 0.8333, 0.1151], ["Si", 0.6667, 1.0, 0.1151], ["Si", 0.8333, 0.3333, 0.1151], ["Si", 0.0, 0.6667, 0.1151], ["Si", 0.0, 0.1667, 0.1151], ["C", 0.1667, 0.6667, 0.1296], ["C", 0.3333, 0.0, 0.1296], ["C", 0.1667, 0.1667, 0.1296], ["C", 0.3333, 0.5, 0.1296], ["C", 0.5, 0.8333, 0.1296], ["C", 0.5, 0.3333, 0.1296], ["C", 0.6667, 0.6667, 0.1296], ["C", 0.8333, 0.0, 0.1296], ["C", 0.6667, 0.1667, 0.1296], ["C", 0.8333, 0.5, 0.1296], ["C", 0.0, 0.8333, 0.1296], ["C", 0.0, 0.3333, 0.1296], ["Si", 0.1667, 0.6667, 0.1727], ["Si", 0.3333, 0.0, 0.1727], ["Si", 0.1667, 0.1667, 0.1727], ["Si", 0.3333, 0.5, 0.1727], ["Si", 0.5, 0.8333, 0.1727], ["Si", 0.5, 0.3333, 0.1727], ["Si", 0.6667, 0.6667, 0.1727], ["Si", 0.8333, 0.0, 0.1727], ["Si", 0.6667, 0.1667, 0.1727], ["Si", 0.8333, 0.5, 0.1727], ["Si", 0.0, 0.8333, 0.1727], ["Si", 0.0, 0.3333, 0.1727], ["C", 1.0, 0.5, 0.187], ["C", 0.1667, 0.8333, 0.187], ["C", 0.0, 0.0, 0.187], ["C", 0.1667, 0.3333, 0.187], ["C", 0.3333, 0.6667, 0.187], ["C", 0.3333, 0.1667, 0.187], ["C", 0.5, 0.5, 0.187], ["C", 0.6667, 0.8333, 0.187], ["C", 0.5, 1.0, 0.187], ["C", 0.6667, 0.3333, 0.187], ["C", 0.8333, 0.6667, 0.187], ["C", 0.8333, 0.1667, 0.187], ["Si", 1.0, 0.5, 0.2303], ["Si", 0.1667, 0.8333, 0.2303], ["Si", 0.0, 0.0, 0.2303], ["Si", 0.1667, 0.3333, 0.2303], ["Si", 0.3333, 0.6667, 0.2303], ["Si", 0.3333, 0.1667, 0.2303], ["Si", 0.5, 0.5, 0.2303], ["Si", 0.6667, 0.8333, 0.2303], ["Si", 0.5, 1.0, 0.2303], ["Si", 0.6667, 0.3333, 0.2303], ["Si", 0.8333, 0.6667, 0.2303], ["Si", 0.8333, 0.1667, 0.2303], ["C", 0.1667, 0.6667, 0.2447], ["C", 0.3333, 0.0, 0.2447], ["C", 0.1667, 0.1667, 0.2447], ["C", 0.3333, 0.5, 0.2447], ["C", 0.5, 0.8333, 0.2447], ["C", 0.5, 0.3333, 0.2447], ["C", 0.6667, 0.6667, 0.2447], ["C", 0.8333, 0.0, 0.2447], ["C", 0.6667, 0.1667, 0.2447], ["C", 0.8333, 0.5, 0.2447], ["C", 0.0, 0.8333, 0.2447], ["C", 0.0, 0.3333, 0.2447], ["H", 0.1667, 0.6667, 0.2692], ["H", 0.3333, 0.0, 0.2692], ["H", 0.1667, 0.1667, 0.2692], ["H", 0.3333, 0.5, 0.2692], ["H", 0.5, 0.8333, 0.2692], ["H", 0.5, 0.3333, 0.2692], ["H", 0.6667, 0.6667, 0.2692], ["H", 0.8333, 0.0, 0.2692], ["H", 0.6667, 0.1667, 0.2692], ["H", 0.8333, 0.5, 0.2692], ["H", 0.0, 0.8333, 0.2692], ["H", 0.0, 0.3333, 0.2692], ["O", 0.0144, 0.0095, 0.9622], ["O", 0.9359, 0.8673, 0.7779], ["Hf", 0.8617, 0.8416, 0.8805], ["O", 0.2574, 0.5212, 0.7135], ["O", 0.1257, 0.7871, 0.7893], ["O", 0.8685, 0.0226, 0.9006], ["Sn", 0.2812, 0.7709, 0.8133], ["O", 0.0111, 0.8467, 0.9078], ["Sn", 0.6517, 0.504, 0.9359], ["O", 0.5961, 0.7744, 0.7224], ["O", 0.9635, 0.2921, 0.7195], ["O", 0.5202, 0.5267, 0.8485], ["O", 0.8902, 0.0056, 0.7282], ["Sn", 0.3318, 0.3935, 0.6945], ["O", 1.0, 0.1657, 0.776], ["O", 0.4234, 0.1599, 0.7279], ["O", 0.0796, 0.6178, 0.7326], ["O", 0.3623, 0.7117, 0.8498], ["N", 0.3833, 0.2061, 0.8451], ["N", 0.5205, 0.864, 0.9057], ["O", 0.3333, 0.6821, 0.9626], ["O", 0.4669, 0.9789, 0.8166], ["O", 0.6715, 0.3547, 0.9624], ["Sn", 0.0841, 0.0656, 0.7534], ["Hf", 0.3823, 0.3561, 0.8793], ["O", 0.755, 0.3898, 0.7312], ["N", 0.5227, 0.3567, 0.791], ["N", 0.7327, 0.4064, 0.842], ["O", 0.3503, 0.5273, 0.8932], ["O", 0.2021, 0.8652, 0.8446], ["Sn", 0.0061, 0.6819, 0.9339], ["O", 0.6854, 0.0934, 0.7205], ["O", 0.8719, 0.1917, 0.8423], ["Hf", 0.6858, 0.0232, 0.8263], ["O", 0.1963, 0.0844, 0.7931], ["O", 0.516, 0.9951, 0.961], ["O", 0.843, 0.524, 0.9099], ["O", 0.9932, 0.0024, 0.6634], ["O", 0.321, 0.1514, 0.6653], ["Hf", 0.8236, 0.336, 0.6931], ["O", 0.1756, 0.829, 0.6662], ["O", 0.2036, 0.332, 0.845], ["O", 0.7251, 0.2183, 0.7958], ["O", 0.9962, 0.5042, 0.9619], ["Sn", 0.5629, 0.3481, 0.7454], ["O", 0.7993, 0.6939, 0.7313], ["Hf", 0.5262, 0.715, 0.8775], ["Sn", 0.3693, 0.026, 0.8665], ["Hf", 0.7108, 0.3316, 0.887], ["O", 0.2734, 0.3832, 0.7725], ["Sn", 0.3053, 0.2928, 0.8082], ["O", 0.1421, 0.3343, 0.961], ["O", 0.6744, 0.3247, 0.6643], ["O", 0.9809, 0.3949, 0.7754], ["Hf", 0.5551, 0.9162, 0.6978], ["O", 0.1684, 0.6725, 0.9071], ["N", 0.997, 0.4993, 0.6683], ["N", 0.4966, 0.509, 0.6654], ["O", 0.6596, 0.8335, 0.6657], ["Hf", 0.6995, 0.9991, 0.9305], ["O", 0.306, 0.664, 0.7805], ["O", 0.3251, 0.1668, 0.9625], ["O", 0.0174, 0.0099, 0.8505], ["O", 0.6839, 0.8588, 0.9623], ["O", 0.5017, 0.0069, 0.6634], ["Hf", 0.1878, 0.5541, 0.8747], ["O", 0.3453, 0.6828, 0.6632], ["Hf", 0.1815, 0.6511, 0.6912], ["O", 0.8318, 0.6622, 0.9615], ["O", 0.5052, 0.5132, 0.9618], ["Hf", 0.8395, 0.1802, 0.758], ["Hf", 0.3533, 0.8345, 0.9339], ["O", 0.156, 0.3165, 0.6641], ["Hf", 0.0519, 0.893, 0.8178], ["N", 0.5439, 0.3523, 0.9025], ["Hf", 0.2926, 0.0077, 0.6999], ["Hf", 0.7301, 0.8162, 0.7587], ["Hf", 0.6835, 0.5674, 0.8197], ["Hf", 0.1822, 0.4915, 0.7571], ["O", 0.6912, 0.8662, 0.8503], ["O", 0.8162, 0.6702, 0.6648], ["O", 0.1938, 0.1882, 0.8994], ["Sn", 0.9732, 0.3279, 0.939], ["O", 0.7789, 0.2195, 0.9144], ["O", 0.319, 0.9905, 0.9094], ["O", 0.8395, 0.172, 0.6643], ["O", 0.1794, 0.2026, 0.7155], ["O", 0.5137, 0.4764, 0.7225], ["Hf", 0.0215, 0.1844, 0.8693], ["Hf", 0.9, 0.4329, 0.813], ["O", 0.1197, 0.9184, 0.7301], ["O", 0.8509, 0.565, 0.7891], ["Hf", 0.9754, 0.7049, 0.753], ["O", 0.0833, 0.556, 0.836], ["N", 0.1715, 0.8442, 0.959], ["Sn", 0.5604, 0.2255, 0.8194], ["O", 0.353, 0.8582, 0.7119], ["O", 0.8667, 0.7356, 0.8405], ["O", 0.6816, 0.6891, 0.9015], ["O", 0.8359, 0.1579, 0.965], ["Hf", 0.1733, 0.0424, 0.9334], ["O", 0.0492, 0.362, 0.8958], ["Hf", 0.6637, 0.6597, 0.6927], ["O", 0.6337, 0.6681, 0.7889], ["O", 0.715, 0.9745, 0.7831], ["O", 0.5911, 0.1235, 0.8623], ["Hf", 0.9842, 0.141, 0.6919]]}, "structure_after_r2scan": {"lattice_angstrom": [[9.228, 5.328, 0.0], [-9.228, 5.328, 0.0], [0.0, 0.0, 43.738]], "sites_fractional": [["Si", 0.9984, 0.499, 0.6283], ["Si", 0.1667, 0.8305, 0.6278], ["Si", 0.9987, 0.9969, 0.6261], ["Si", 0.1639, 0.3292, 0.6259], ["Si", 0.3357, 0.6677, 0.6259], ["Si", 0.3313, 0.1629, 0.6277], ["Si", 0.4972, 0.4984, 0.6266], ["Si", 0.665, 0.8319, 0.6267], ["Si", 0.4993, 0.0005, 0.6264], ["Si", 0.6663, 0.3319, 0.6271], ["Si", 0.8304, 0.6648, 0.6272], ["Si", 0.8324, 0.1656, 0.6257], ["C", 0.1659, 0.6649, 0.6129], ["C", 0.3315, 0.9978, 0.6128], ["C", 0.1661, 0.1642, 0.6122], ["C", 0.3302, 0.4975, 0.6123], ["C", 0.501, 0.8344, 0.6121], ["C", 0.4984, 0.3307, 0.6132], ["C", 0.665, 0.6661, 0.6122], ["C", 0.8319, 0.9983, 0.6124], ["C", 0.6663, 0.1658, 0.6122], ["C", 0.8325, 0.4994, 0.6129], ["C", 0.9999, 0.8306, 0.6132], ["C", 0.9988, 0.3325, 0.6125], ["Si", 0.166, 0.6662, 0.5694], ["Si", 0.3327, 0.9995, 0.5693], ["Si", 0.1669, 0.1662, 0.5691], ["Si", 0.3325, 0.4993, 0.569], ["Si", 0.5004, 0.8337, 0.569], ["Si", 0.4997, 0.3326, 0.5695], ["Si", 0.6663, 0.6665, 0.5691], ["Si", 0.8327, 0.9995, 0.569], ["Si", 0.6666, 0.1665, 0.569], ["Si", 0.8333, 0.5, 0.5695], ["Si", 0.0002, 0.8326, 0.5695], ["Si", 0.9998, 0.3335, 0.5692], ["C", 0.1667, 0.5, 0.5547], ["C", 0.3333, 0.8333, 0.5547], ["C", 0.1667, 1.0, 0.5547], ["C", 0.3333, 0.3333, 0.5547], ["C", 0.5, 0.6667, 0.5547], ["C", 0.5, 0.1667, 0.5547], ["C", 0.6667, 0.5, 0.5547], ["C", 0.8333, 0.8333, 0.5547], ["C", 0.6667, 1.0, 0.5547], ["C", 0.8333, 0.3333, 0.5547], ["C", 0.0, 0.6667, 0.5547], ["C", 0.0, 0.1667, 0.5547], ["Si", 0.1667, 0.5, 0.5114], ["Si", 0.3333, 0.8333, 0.5114], ["Si", 0.1667, 1.0, 0.5114], ["Si", 0.3333, 0.3333, 0.5114], ["Si", 0.5, 0.6667, 0.5114], ["Si", 0.5, 0.1667, 0.5114], ["Si", 0.6667, 0.5, 0.5114], ["Si", 0.8333, 0.8333, 0.5114], ["Si", 0.6667, 1.0, 0.5114], ["Si", 0.8333, 0.3333, 0.5114], ["Si", 0.0, 0.6667, 0.5114], ["Si", 0.0, 0.1667, 0.5114], ["C", 0.1667, 0.6667, 0.497], ["C", 0.3333, 0.0, 0.497], ["C", 0.1667, 0.1667, 0.497], ["C", 0.3333, 0.5, 0.497], ["C", 0.5, 0.8333, 0.497], ["C", 0.5, 0.3333, 0.497], ["C", 0.6667, 0.6667, 0.497], ["C", 0.8333, 0.0, 0.497], ["C", 0.6667, 0.1667, 0.497], ["C", 0.8333, 0.5, 0.497], ["C", 0.0, 0.8333, 0.497], ["C", 0.0, 0.3333, 0.497], ["Si", 0.1667, 0.6667, 0.4538], ["Si", 0.3333, 0.0, 0.4538], ["Si", 0.1667, 0.1667, 0.4538], ["Si", 0.3333, 0.5, 0.4538], ["Si", 0.5, 0.8333, 0.4538], ["Si", 0.5, 0.3333, 0.4538], ["Si", 0.6667, 0.6667, 0.4538], ["Si", 0.8333, 0.0, 0.4538], ["Si", 0.6667, 0.1667, 0.4538], ["Si", 0.8333, 0.5, 0.4538], ["Si", 0.0, 0.8333, 0.4538], ["Si", 0.0, 0.3333, 0.4538], ["C", 1.0, 0.5, 0.4396], ["C", 0.1667, 0.8333, 0.4396], ["C", 0.0, 0.0, 0.4396], ["C", 0.1667, 0.3333, 0.4396], ["C", 0.3333, 0.6667, 0.4396], ["C", 0.3333, 0.1667, 0.4396], ["C", 0.5, 0.5, 0.4396], ["C", 0.6667, 0.8333, 0.4396], ["C", 0.5, 1.0, 0.4396], ["C", 0.6667, 0.3333, 0.4396], ["C", 0.8333, 0.6667, 0.4396], ["C", 0.8333, 0.1667, 0.4396], ["Si", 1.0, 0.5, 0.3963], ["Si", 0.1667, 0.8333, 0.3963], ["Si", 0.0, 0.0, 0.3963], ["Si", 0.1667, 0.3333, 0.3963], ["Si", 0.3333, 0.6667, 0.3963], ["Si", 0.3333, 0.1667, 0.3963], ["Si", 0.5, 0.5, 0.3963], ["Si", 0.6667, 0.8333, 0.3963], ["Si", 0.5, 1.0, 0.3963], ["Si", 0.6667, 0.3333, 0.3963], ["Si", 0.8333, 0.6667, 0.3963], ["Si", 0.8333, 0.1667, 0.3963], ["C", 0.1667, 0.6667, 0.3819], ["C", 0.3333, 0.0, 0.3819], ["C", 0.1667, 0.1667, 0.3819], ["C", 0.3333, 0.5, 0.3819], ["C", 0.5, 0.8333, 0.3819], ["C", 0.5, 0.3333, 0.3819], ["C", 0.6667, 0.6667, 0.3819], ["C", 0.8333, 0.0, 0.3819], ["C", 0.6667, 0.1667, 0.3819], ["C", 0.8333, 0.5, 0.3819], ["C", 0.0, 0.8333, 0.3819], ["C", 0.0, 0.3333, 0.3819], ["H", 0.1667, 0.6667, 0.3574], ["H", 0.3333, 0.0, 0.3574], ["H", 0.1667, 0.1667, 0.3574], ["H", 0.3333, 0.5, 0.3574], ["H", 0.5, 0.8333, 0.3574], ["H", 0.5, 0.3333, 0.3574], ["H", 0.6667, 0.6667, 0.3574], ["H", 0.8333, 0.0, 0.3574], ["H", 0.6667, 0.1667, 0.3574], ["H", 0.8333, 0.5, 0.3574], ["H", 0.0, 0.8333, 0.3574], ["H", 0.0, 0.3333, 0.3574], ["Si", 0.9996, 0.5015, 0.0013], ["Si", 0.1678, 0.8353, 0.9988], ["Si", 0.0026, 0.0025, 0.9995], ["Si", 0.1639, 0.3338, 0.9986], ["Si", 0.3344, 0.6681, 0.9998], ["Si", 0.3344, 0.1689, 0.9998], ["Si", 0.4999, 0.5015, 0.9992], ["Si", 0.67, 0.8363, 0.9996], ["Si", 0.5039, 0.0004, 0.9993], ["Si", 0.6668, 0.3363, 0.9994], ["Si", 0.8334, 0.6675, 0.0001], ["Si", 0.8333, 0.1642, 0.0027], ["C", 0.1667, 0.6678, 0.014], ["C", 0.336, 0.0011, 0.0133], ["C", 0.1676, 0.1696, 0.014], ["C", 0.3322, 0.4998, 0.0131], ["C", 0.5021, 0.834, 0.0143], ["C", 0.5002, 0.335, 0.0141], ["C", 0.6675, 0.668, 0.0136], ["C", 0.8358, 0.9997, 0.0151], ["C", 0.667, 0.1683, 0.0139], ["C", 0.834, 0.5018, 0.0146], ["C", 0.0005, 0.8341, 0.0136], ["C", 0.9993, 0.3347, 0.0145], ["Si", 0.1666, 0.6671, 0.0574], ["Si", 0.3338, 0.9998, 0.057], ["Si", 0.1669, 0.1675, 0.0572], ["Si", 0.333, 0.4994, 0.0569], ["Si", 0.5004, 0.8334, 0.0573], ["Si", 0.4997, 0.3335, 0.0572], ["Si", 0.6668, 0.667, 0.0572], ["Si", 0.8339, 0.9994, 0.0579], ["Si", 0.6659, 0.1668, 0.0574], ["Si", 0.8334, 0.5004, 0.0577], ["Si", 1.0, 0.8333, 0.0572], ["Si", 0.0002, 0.3338, 0.0578], ["C", 0.1667, 0.5, 0.0718], ["C", 0.3333, 0.8333, 0.0718], ["C", 0.1667, 1.0, 0.0718], ["C", 0.3333, 0.3333, 0.0718], ["C", 0.5, 0.6667, 0.0718], ["C", 0.5, 0.1667, 0.0718], ["C", 0.6667, 0.5, 0.0718], ["C", 0.8333, 0.8333, 0.0718], ["C", 0.6667, 1.0, 0.0718], ["C", 0.8333, 0.3333, 0.0718], ["C", 0.0, 0.6667, 0.0718], ["C", 0.0, 0.1667, 0.0718], ["Si", 0.1667, 0.5, 0.1151], ["Si", 0.3333, 0.8333, 0.1151], ["Si", 0.1667, 1.0, 0.1151], ["Si", 0.3333, 0.3333, 0.1151], ["Si", 0.5, 0.6667, 0.1151], ["Si", 0.5, 0.1667, 0.1151], ["Si", 0.6667, 0.5, 0.1151], ["Si", 0.8333, 0.8333, 0.1151], ["Si", 0.6667, 1.0, 0.1151], ["Si", 0.8333, 0.3333, 0.1151], ["Si", 0.0, 0.6667, 0.1151], ["Si", 0.0, 0.1667, 0.1151], ["C", 0.1667, 0.6667, 0.1296], ["C", 0.3333, 0.0, 0.1296], ["C", 0.1667, 0.1667, 0.1296], ["C", 0.3333, 0.5, 0.1296], ["C", 0.5, 0.8333, 0.1296], ["C", 0.5, 0.3333, 0.1296], ["C", 0.6667, 0.6667, 0.1296], ["C", 0.8333, 0.0, 0.1296], ["C", 0.6667, 0.1667, 0.1296], ["C", 0.8333, 0.5, 0.1296], ["C", 0.0, 0.8333, 0.1296], ["C", 0.0, 0.3333, 0.1296], ["Si", 0.1667, 0.6667, 0.1727], ["Si", 0.3333, 0.0, 0.1727], ["Si", 0.1667, 0.1667, 0.1727], ["Si", 0.3333, 0.5, 0.1727], ["Si", 0.5, 0.8333, 0.1727], ["Si", 0.5, 0.3333, 0.1727], ["Si", 0.6667, 0.6667, 0.1727], ["Si", 0.8333, 0.0, 0.1727], ["Si", 0.6667, 0.1667, 0.1727], ["Si", 0.8333, 0.5, 0.1727], ["Si", 0.0, 0.8333, 0.1727], ["Si", 0.0, 0.3333, 0.1727], ["C", 1.0, 0.5, 0.187], ["C", 0.1667, 0.8333, 0.187], ["C", 0.0, 0.0, 0.187], ["C", 0.1667, 0.3333, 0.187], ["C", 0.3333, 0.6667, 0.187], ["C", 0.3333, 0.1667, 0.187], ["C", 0.5, 0.5, 0.187], ["C", 0.6667, 0.8333, 0.187], ["C", 0.5, 1.0, 0.187], ["C", 0.6667, 0.3333, 0.187], ["C", 0.8333, 0.6667, 0.187], ["C", 0.8333, 0.1667, 0.187], ["Si", 1.0, 0.5, 0.2303], ["Si", 0.1667, 0.8333, 0.2303], ["Si", 0.0, 0.0, 0.2303], ["Si", 0.1667, 0.3333, 0.2303], ["Si", 0.3333, 0.6667, 0.2303], ["Si", 0.3333, 0.1667, 0.2303], ["Si", 0.5, 0.5, 0.2303], ["Si", 0.6667, 0.8333, 0.2303], ["Si", 0.5, 1.0, 0.2303], ["Si", 0.6667, 0.3333, 0.2303], ["Si", 0.8333, 0.6667, 0.2303], ["Si", 0.8333, 0.1667, 0.2303], ["C", 0.1667, 0.6667, 0.2447], ["C", 0.3333, 0.0, 0.2447], ["C", 0.1667, 0.1667, 0.2447], ["C", 0.3333, 0.5, 0.2447], ["C", 0.5, 0.8333, 0.2447], ["C", 0.5, 0.3333, 0.2447], ["C", 0.6667, 0.6667, 0.2447], ["C", 0.8333, 0.0, 0.2447], ["C", 0.6667, 0.1667, 0.2447], ["C", 0.8333, 0.5, 0.2447], ["C", 0.0, 0.8333, 0.2447], ["C", 0.0, 0.3333, 0.2447], ["H", 0.1667, 0.6667, 0.2692], ["H", 0.3333, 0.0, 0.2692], ["H", 0.1667, 0.1667, 0.2692], ["H", 0.3333, 0.5, 0.2692], ["H", 0.5, 0.8333, 0.2692], ["H", 0.5, 0.3333, 0.2692], ["H", 0.6667, 0.6667, 0.2692], ["H", 0.8333, 0.0, 0.2692], ["H", 0.6667, 0.1667, 0.2692], ["H", 0.8333, 0.5, 0.2692], ["H", 0.0, 0.8333, 0.2692], ["H", 0.0, 0.3333, 0.2692], ["O", 0.015, 0.007, 0.9621], ["O", 0.9371, 0.8594, 0.7776], ["Hf", 0.8626, 0.8331, 0.8804], ["O", 0.2593, 0.5144, 0.7133], ["O", 0.1239, 0.7765, 0.7898], ["O", 0.8685, 0.0138, 0.9004], ["Sn", 0.28, 0.7611, 0.8135], ["O", 0.0113, 0.8394, 0.908], ["Sn", 0.6504, 0.4965, 0.9365], ["O", 0.5964, 0.7671, 0.7222], ["O", 0.9635, 0.2874, 0.7195], ["O", 0.5188, 0.5159, 0.8479], ["O", 0.8918, 0.9997, 0.7281], ["Sn", 0.333, 0.3866, 0.694], ["O", 0.0038, 0.1601, 0.7751], ["O", 0.4259, 0.1516, 0.7281], ["O", 0.0801, 0.6099, 0.7325], ["O", 0.3614, 0.7037, 0.8501], ["N", 0.3843, 0.1967, 0.8452], ["N", 0.5214, 0.8582, 0.9059], ["O", 0.3328, 0.6795, 0.9628], ["O", 0.4669, 0.9669, 0.8167], ["O", 0.6717, 0.3497, 0.9625], ["Sn", 0.0861, 0.0578, 0.7528], ["Hf", 0.3822, 0.349, 0.8793], ["O", 0.7572, 0.384, 0.7314], ["N", 0.5232, 0.3467, 0.7909], ["N", 0.733, 0.3973, 0.8419], ["O", 0.35, 0.519, 0.8928], ["O", 0.2019, 0.8572, 0.8445], ["Sn", 0.0067, 0.6768, 0.9343], ["O", 0.6855, 0.0826, 0.7209], ["O", 0.8725, 0.1799, 0.8421], ["Hf", 0.6862, 0.0132, 0.826], ["O", 0.1964, 0.0764, 0.7929], ["O", 0.5151, 0.9924, 0.9611], ["O", 0.8456, 0.5184, 0.9096], ["O", 0.9928, 0.9997, 0.6633], ["O", 0.3234, 0.152, 0.6654], ["Hf", 0.8276, 0.3362, 0.6923], ["O", 0.1767, 0.8259, 0.6661], ["O", 0.2044, 0.3202, 0.8447], ["O", 0.7245, 0.2073, 0.7961], ["O", 0.9958, 0.4999, 0.9618], ["Sn", 0.564, 0.3406, 0.7452], ["O", 0.8005, 0.6868, 0.7308], ["Hf", 0.5262, 0.7082, 0.8777], ["Sn", 0.3702, 0.0166, 0.8662], ["Hf", 0.7119, 0.3268, 0.8873], ["O", 0.2762, 0.3771, 0.773], ["Sn", 0.3079, 0.2842, 0.8081], ["O", 0.1426, 0.3324, 0.961], ["O", 0.6776, 0.3251, 0.6643], ["O", 0.9809, 0.3851, 0.7755], ["Hf", 0.5548, 0.9084, 0.6976], ["O", 0.1695, 0.668, 0.9075], ["N", 0.9998, 0.498, 0.668], ["N", 0.4963, 0.507, 0.6654], ["O", 0.661, 0.8305, 0.6654], ["Hf", 0.7024, 0.9941, 0.9306], ["O", 0.301, 0.6511, 0.7809], ["O", 0.3254, 0.1624, 0.9625], ["O", 0.0183, 0.0007, 0.8508], ["O", 0.6843, 0.8552, 0.9625], ["O", 0.5008, 0.0046, 0.664], ["Hf", 0.1871, 0.5485, 0.8755], ["O", 0.3467, 0.6803, 0.6632], ["Hf", 0.1841, 0.6475, 0.691], ["O", 0.8318, 0.6577, 0.9612], ["O", 0.5049, 0.5089, 0.9619], ["Hf", 0.8394, 0.1709, 0.7576], ["Hf", 0.3557, 0.8321, 0.9345], ["O", 0.1557, 0.3126, 0.6642], ["Hf", 0.0513, 0.8855, 0.8176], ["N", 0.5446, 0.3473, 0.9026], ["Hf", 0.2962, 0.0035, 0.6991], ["Hf", 0.7305, 0.8079, 0.758], ["Hf", 0.6845, 0.5597, 0.8194], ["Hf", 0.1811, 0.4797, 0.7566], ["O", 0.6898, 0.8552, 0.8501], ["O", 0.8168, 0.6666, 0.6643], ["O", 0.1937, 0.1819, 0.8994], ["Sn", 0.9745, 0.3242, 0.9393], ["O", 0.7809, 0.2148, 0.9144], ["O", 0.3212, 0.9872, 0.9091], ["O", 0.8402, 0.1708, 0.6644], ["O", 0.1811, 0.1972, 0.7154], ["O", 0.5149, 0.4673, 0.7219], ["Hf", 0.0225, 0.1757, 0.8694], ["Hf", 0.9007, 0.4245, 0.8129], ["O", 0.1223, 0.9111, 0.7299], ["O", 0.8508, 0.5556, 0.7889], ["Hf", 0.9752, 0.696, 0.7527], ["O", 0.0813, 0.545, 0.8367], ["N", 0.1711, 0.8407, 0.9589], ["Sn", 0.5618, 0.2174, 0.8195], ["O", 0.3538, 0.8525, 0.7119], ["O", 0.8662, 0.7269, 0.8403], ["O", 0.6813, 0.6806, 0.9012], ["O", 0.8364, 0.1554, 0.965], ["Hf", 0.1739, 0.0375, 0.9339], ["O", 0.0496, 0.3552, 0.8959], ["Hf", 0.6656, 0.6554, 0.6919], ["O", 0.6359, 0.6583, 0.7882], ["O", 0.719, 0.9656, 0.7833], ["O", 0.5915, 0.1163, 0.8625], ["Hf", 0.9847, 0.1373, 0.6916]]}, "definitions": "The barrier for holes is the channel's valence edge less the insulator's, and that for electrons is the insulator's conduction edge less the channel's. By our own rule, the glass's valence edge passes over one filled level for every 20 anions, which in oxides usually puts it 0.2 to 0.7 eV under the highest, and with nitrogen can put it further. Its conduction edge passes over up to as many empty levels that are spread over fewer than ten atoms.", "run_times": ["r²SCAN and HSE06 on the channel's crystal (8 atoms): 8 s on 16 vCPUs (Intel Xeon).", "melt, quench and vibrations of the glass with PET-MAD, 6 runs (105 atoms): 1,561 to 1,660 s each on 4 vCPUs (AMD EPYC).", "r²SCAN relaxation of the glass in the DFT code, 6 runs (105 atoms): 185 to 897 s each on 16 vCPUs (AMD EPYC).", "levels of the glass in the DFT code, once with HSE06 and twice with dielectric-dependent PBE0, 6 runs (105 atoms): 459 to 906 s each on 16 vCPUs (AMD EPYC, Intel Xeon).", "melt and quench of the insulator on the channel with PET-MAD, 10 runs (275 atoms): 801 to 3,476 s each on 16 vCPUs (AMD EPYC, Intel Xeon).", "r²SCAN relaxation of the stack in the DFT code, 10 runs (371 atoms): 327 to 1,186 s each on 16 vCPUs (AMD EPYC, Intel Xeon)."]}